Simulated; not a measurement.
{"formula": "La2CuIrO6", "space_group": "C2/m", "property": "Mössbauer parameters", "of": {"nucleus": "193Ir"}, "method": {"name": "r²SCAN", "program": "dft", "known_error": "These runs use the DFT code's usual PAW data, as the ground state did."}, "notes": ["The hyperfine field rests on the calculated magnetic order, leaves out its orbital and dipolar parts, which can be as large, and isn't given as a value. It has hardly been tested at this nucleus, and may be several times off.", "Spin–orbit coupling is left out, which can move the gradients at and beside Ir. In our tests it moved some heavy elements' by next to nothing, and Bi's in Bi₂Se₃ by over half.", "The gradients are those of the magnetic state, whose order, uneven filling of the orbitals or slight distortion can give a site a gradient or an asymmetry that the structure's symmetry forbids.", "The gradient at Ir depends on how its open d shell is filled, which spin–orbit coupling, left out here, can change. In our tests on four salts of Fe with nearly degenerate d orbitals, the splittings were mostly 1.6 to 3 times too large.", "The remaining notes are on the crystal's structure and ground state.", "The magnetic orders were compared without spin–orbit coupling, which is strong on Ir, and can change which is lowest.", "r²SCAN+U can choose the wrong magnetic order, or give one to a crystal that really has none.", "Where Cu is beyond divalent, the gap and the moments can be false: r²SCAN with a U gave both to LaCuO₃, whose films are paramagnetic metals (Wang et al., arXiv:2504.07369, 2025)."], "caution": "The crystal's structure or ground state is in some doubt; see the notes after the results.", "structure": {"cell": {"a": 10.276, "b": 5.381, "c": 5.472, "beta": 123.3}, "sites": [["La", "4i", 0.2537, 0, 0.7418], ["Cu", "2a", 0, 0, 0], ["Ir", "2d", 0, 0.5, 0.5], ["O", "4i", 0.2654, 0, 0.1793], ["O", "8j", 0.0581, 0.2485, 0.3107]], "relaxed_in": "r²SCAN+U (U = 3 eV on Cu)", "starting_structure": "a calculated one from the Alexandria database"}, "values": {"sites": {"Ir": {"isomer_shift_mm_per_s": -0.91, "quadrupole_splitting_mm_per_s": -4.11, "Vzz_1e21_V_per_m2": -26.5, "asymmetry": 0.15, "Vzz_axis": "towards a neighbouring O", "contact_hyperfine_field_T": null}}}, "ground_state": {"method": "r²SCAN+U", "program": "dft", "energy_above_hull_meV_per_atom": 35, "magnetic_order": "antiferromagnetic", "kind_of_order_is_decided_in_this_method": false}, "notes_on_the_results": {"notes": ["The parameters are for atoms at rest. Velocities are for the γ ray of 73 keV. They are calculated without the U, on the structure and in the magnetic order that r²SCAN+U gave. The splitting has the sign of eQVzz, for the ground level's tabulated quadrupole moment Q of +751 mb (Stone, IAEA, INDC(NDS)-0833, 2021).", "At Ir the calculation gives a contact hyperfine field of size 21.8 T.", "By Löwdin's projections in the DFT code, Ir's d orbitals hold 7.01 electrons, and dxy + dx²−y² − (dxz + dyz)/2 − dz² is −0.52, with z along the axis of Vzz. These counts move charge from anions to cations, so they compare only between sites with like neighbours, and to about 0.03 electron. A positive imbalance makes Vzz more positive, but uneven p orbitals, which aren't counted, often outweigh it.", "The isomer shift is against Ir metal, from the density at the nucleus by a straight line that is fitted to the measured shifts of 7 sites. So few sites make the known error itself unsure, and five of them are complex ions, which we calculated in salts of our own choice.", "The remaining notes are on the crystal's structure and ground state.", "Another structure of this formula, one built by analogy with a form of La₂CuSnO₆, in space group P2_1/m, lies 17 meV per atom below the crystal.", "The magnetic order is undecided, since the lowest states are too close to rank with confidence.", "The gap depends on the order: in r²SCAN+U and on the same k-points, another state, with a net moment of 2.0 μB per formula unit, has a gap that is 0.17 eV narrower.", "The electrons with a U may settle in several states, and this is the lowest that a search found in this cell.", "The crystal has moments on Ir, which has no U, and in our tests on such compounds the gap in r²SCAN+U was typically a third of HSE06's.", "We don't give the band gap with spin–orbit coupling, which is in doubt."]}, "run_times": {"this_property": ["r²SCAN single point with electric field gradients (20 atoms, 150 k-points, spin-polarised): 1.7 min on 4 vCPUs (Intel Xeon).", "r²SCAN single point (20 atoms, 36 k-points, spin-polarised): 68 s on 4 vCPUs (Intel Xeon).", "r²SCAN single point, 2 runs (20 atoms, 150 k-points, spin-polarised): 49 to 57 s each on 16 vCPUs (Intel Xeon).", "Together these used 39 vCPU-minutes."]}}